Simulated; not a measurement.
{"formula": "C4N2S2BrCl", "space_group": "Pnma", "property": "effective masses", "method": {"name": "r²SCAN+rVV10 without spin–orbit coupling or phonons, as the bare bands' conductivity masses, averaged over each edge's carriers at 300 K", "program": "The DFT code and BoltzTraP2 26.3.1", "known_error": "We have no test on crystals of molecules or on bands as narrow as its electrons', whose masses depend strongly on the functional, and whose real carriers often hop as small polarons."}, "notes": ["A carrier's mass is the harmonic mean over directions.", "The distance to the next band is the least at one k-point, among the states within 0.1 eV of the edge.", "Coordinates of k are in the reciprocal axes of the conventional cell."], "caution": "The crystal's structure or ground state is in some doubt; see the notes after the results.", "values": {"electron_mass_mₑ": 5.9, "electron_masses_by_direction_mₑ": {"along a": 2.9, "along b": 7.2, "along c": 47}, "electron_density_of_states_mass_mₑ": 8.5, "effective_density_of_conduction_states_at_300_K_per_cm3": 6.2e+20, "conduction_bottom_at": "zone-boundary point k = (0.5, 0, 0)", "distance_to_the_next_conduction_band_eV": 0.0, "hole_mass_mₑ": 2.6, "hole_masses_by_direction_mₑ": {"along b": 2.4, "along c": 2.5, "along a": 3.1}, "hole_density_of_states_mass_mₑ": 2.5, "effective_density_of_valence_states_at_300_K_per_cm3": 1e+20, "valence_top_at": "Γ", "distance_to_the_next_valence_band_eV": 0.0}, "structure": {"cell": {"a": 8.039, "b": 6.639, "c": 13.521}, "sites": [["C", "4c", 0.0085, 0.25, 0.0617], ["C", "4c", 0.1788, 0.25, 0.0799], ["C", "4c", 0.2933, 0.25, 0.9054], ["C", "4c", 0.3058, 0.25, 0.0122], ["N", "4c", 0.3644, 0.25, 0.4461], ["N", "4c", 0.4253, 0.25, 0.8512], ["S", "4c", 0.011, 0.25, 0.448], ["S", "4c", 0.1036, 0.25, 0.5924], ["Br", "4c", 0.2348, 0.25, 0.2163], ["Cl", "4c", 0.1043, 0.25, 0.8468]], "relaxed_in": "r²SCAN+rVV10", "starting_structure": "a measured one from the Crystallography Open Database"}, "ground_state": {"method": "r²SCAN+rVV10", "program": "dft", "energy_above_hull_meV_per_atom": 356, "magnetic_order": "none"}, "notes_on_the_results": {"notes": ["Two bands meet at the conduction bottom, to within 5 meV.", "The remaining notes are on the crystal's structure and ground state.", "In our tests on crystals of molecules, so narrow a gap in r²SCAN+rVV10 was typically 25 to 40% narrower than HSE06's, which may itself be too narrow."]}, "run_times": {"this_property": ["r²SCAN+rVV10 single point with band energies, 6 runs (40 atoms, 18 k-points): from 11 s (bands at 1 k-point) to 1.7 min (bands at 320 k-points) on 16 vCPUs (Intel Xeon), summing to 5.7 min.", "BoltzTraP2, band interpolation and Boltzmann transport (40 atoms, 8 bands, 397 irreducible k-points): 3 s on 4 vCPUs (AMD EPYC).", "Together these used 91 vCPU-minutes."]}}